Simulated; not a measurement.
{"formula": "CuMoC2O4NH5", "space_group": "P-1", "property": "Bader charges", "method": {"name": "r²SCAN, with Bader's analysis of the density", "program": "our DFT code", "known_error": "In our tests on over 100 crystals, our DFT code's and VASP's mean charges of an element differed by 0.01 e in the median, and by about 0.3 e at most, in perchlorates, where our DFT code's match a calculation with all the electrons."}, "notes": ["Sites are numbered by element in the order of the structure's list, and are given only where an element's atoms differ by 0.05 e or more.", "A Bader charge is not an oxidation state: in a salt it's usually smaller, and in an alloy it also counts how the atoms share the space.", "Our own script averages the atoms' charges, and gives any maximum of the density on a bond between two like atoms of a non-metal or metalloid to those atoms.", "The remaining notes are on the crystal's structure and ground state.", "r²SCAN binds monovalent Cu in oxides too weakly against divalent Cu and the metal, by about 0.1 eV for each Cu atom in our test against measurement. So it makes Cu₂O unstable against CuO and Cu, though the real one is stable.", "r²SCAN can choose the wrong magnetic order, or give one to a crystal that really has none."], "caution": "The crystal's structure or ground state is in some doubt; see the notes after the results.", "structure": {"cell": {"a": 5.589, "b": 6.809, "c": 9.21, "alpha": 100.68, "beta": 101.72, "gamma": 111.66}, "sites": [["N", "2i", 0.0539, 0.0123, 0.1629], ["H", "2i", 0.1103, 0.8849, 0.1636], ["H", "2i", 0.1968, 0.3165, 0.1155], ["H", "2i", 0.2772, 0.9334, 0.9318], ["H", "2i", 0.3603, 0.1943, 0.8979], ["H", "2i", 0.4477, 0.2281, 0.1833], ["Cu", "2i", 0.0642, 0.118, 0.3813], ["Mo", "2i", 0.1999, 0.6632, 0.3896], ["C", "2i", 0.2237, 0.0732, 0.9402], ["C", "2i", 0.2444, 0.1739, 0.1071], ["O", "2i", -0.0041, 0.6267, 0.6444], ["O", "2i", 0.0032, 0.8269, 0.4168], ["O", "2i", 0.2786, 0.6978, 0.2215], ["O", "2i", 0.5002, 0.761, 0.5374]], "relaxed_in": "r²SCAN", "starting_structure": "a measured one from the Crystallography Open Database"}, "values": {"mean_charges_e": {"N": -1.1, "H": 0.14, "Cu": 1.22, "Mo": 2.7, "C": 0.3, "O": -1.04}, "charges_of_unlike_sites_e": {"H1": 0.45, "H2": 0.07, "H3": 0.03, "H4": 0.08, "H5": 0.08, "O1": -1.08, "O2": -1.1, "O3": -0.96, "O4": -1.0}, "mean_basin_volumes_Å3": {"N": 9.8, "H": 5.6, "Cu": 10.7, "Mo": 10.9, "C": 7.9, "O": 17.1}}, "ground_state": {"method": "r²SCAN", "program": "our DFT code", "energy_above_hull_meV_per_atom": 150, "magnetic_order": "antiferromagnetic"}, "notes_on_the_results": {"notes": ["The basins leave out 6% of the cell, where the density is under 0.001 electrons per bohr³.", "The remaining notes are on the crystal's structure and ground state.", "Without a U, the gap in r²SCAN of a compound with moments on an open d shell can be several times too narrow."]}, "run_times": {"this_property": ["Our DFT code, r²SCAN single point with Bader charges (56 atoms, 72 k-points, spin-polarised): 2.0 min on 16 vCPUs (Intel Xeon)."]}}